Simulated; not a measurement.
{"formula": "Li2LaNpO2Te2", "space_group": "P4mm", "property": "effective masses", "method": {"name": "r²SCAN without spin–orbit coupling or phonons, as the bare bands' conductivity masses, averaged over each edge's carriers at 300 K", "program": "The DFT code and BoltzTraP2 26.3.1"}, "notes": ["A carrier's mass is the harmonic mean over directions.", "The distance to the next band is the least at one k-point, among the states within 0.1 eV of the edge.", "The moments are held in their order, which a real crystal may have lost at 300 K. Another order, even of nearly the same energy, can halve or double a heavy mass.", "In reality an actinide's 5f bands are much changed by spin–orbit coupling and by correlation, which are left out, so the figures for any edge that is made of them are only a rough guide.", "The remaining notes are on the crystal's structure and ground state.", "A partly filled 5f shell has several states in r²SCAN, and a calculation can end in one that is up to 0.1 eV per atom above the lowest, with another gap and another ranking of the magnetic orders.", "The ground state's moments on neptunium are the spins alone, without the orbital moments that spin–orbit coupling brings. The real moments on neptunium, and their order, may be quite different, or they may vanish.", "r²SCAN puts the filled 5f levels of neptunium too high and the empty ones too low, so the real gap may be much wider than r²SCAN's.", "With spin–orbit coupling a gap in r²SCAN is usually too narrow, so it needn't be nearer the real one than the gap without.", "r²SCAN can choose the wrong magnetic order, or give one to a crystal that really has none."], "caution": "Some of these results are doubtful; see the notes after them.", "structure": {"cell": {"a": 4.18, "c": 9.666}, "sites": [["Li", "2c", 0.5, 0, 0], ["La", "1a", 0, 0, 0.3845], ["Np", "1b", 0.5, 0.5, 0.6248], ["O", "2c", 0.5, 0, 0.508], ["Te", "1a", 0, 0, 0.8182], ["Te", "1b", 0.5, 0.5, 0.1854]], "relaxed_in": "r²SCAN", "starting_structure": "a calculated one from the Open Quantum Materials Database"}, "values": {"electron_mass_mₑ": 1.4, "electron_masses_by_direction_mₑ": {"in the ab plane": 2.4, "along c": 0.73}, "electron_density_of_states_mass_mₑ": 1.5, "effective_density_of_conduction_states_at_300_K_per_cm3": 4.8e+19, "distance_to_the_next_conduction_band_of_its_spin_eV": 0.03, "hole_mass_mₑ": 20, "hole_masses_by_direction_mₑ": {"in the ab plane": 18, "along c": 29}, "hole_density_of_states_mass_mₑ": 16, "effective_density_of_valence_states_at_300_K_per_cm3": 1.7e+21, "distance_to_the_next_valence_band_of_its_spin_eV": 0.03}, "ground_state": {"method": "r²SCAN", "program": "dft", "energy_above_hull_meV_per_atom": 29, "magnetic_order": "antiferromagnetic"}, "notes_on_the_results": {"notes": ["HSE06 puts a band edge in another valley, so the masses may differ from these.", "The gap of these bands, 1.35 eV, is well under HSE06's, 2.39, so their edges may be other states than the real ones, or have other shapes.", "The magnetic cell is twice as large as the crystal's primitive cell. That folds the bands, so the next band can be the same one, brought from another wavevector."], "on_the_method": {"known_error": "We have no test on magnets or on bands as narrow as its holes', whose masses depend strongly on the functional, and whose real carriers often hop as small polarons."}}, "run_times": {"this_property": ["r²SCAN single point with band energies, 5 runs (16 atoms, 128 k-points, spin-polarised): from 94 s (bands at 87 k-points) to 4.0 min (bands at 320 k-points) on 16 vCPUs, summing to 12 min.", "r²SCAN single point with band energies (16 atoms, 128 k-points, bands at 1 k-point, spin-polarised): 4.4 min on 4 vCPUs (Intel Xeon).", "BoltzTraP2, band interpolation and Boltzmann transport (16 atoms, 22 bands, 201 irreducible k-points): 6 s on 4 vCPUs (Intel Xeon).", "Together these used 3.4 vCPU-hours."]}}